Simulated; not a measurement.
{"formula": "HoSCl", "space_group": "Pmmn", "property": "refractive index and optical absorption", "method": {"name": "r²SCAN+rVV10 by independent particles, moved to HSE06's gap, without excitons, local fields, phonons or spin–orbit coupling", "program": "our DFT code", "known_error": "We have no test with 4f electrons held in the core, and in our tests on 54 other crystals with direct gaps over 1.2 eV, it missed the refractive index measured below the gap by 3% on average."}, "notes": ["Local fields would lower the index and the absorption most for light polarised perpendicular to its layers. In our tests on four layered semiconductors, that index less the one within the layers was 0.2 to 0.6 too high, so a large birefringence may be half the real one, and a small one many times too small or of the wrong sign. The 4f electrons of Ho are held in the core, so every transition from or to them is missing, and the real crystal can absorb light below these onsets.", "The onsets share the error of HSE06's gap. In our tests on six semiconductors with 4f electrons in the core, HSE06's gap was narrower than the measured one, mostly an edge of absorption, by 0.35 eV on average and by up to 0.6.", "The remaining notes are on the crystal's structure and ground state.", "Ho is calculated as trivalent, with its 4f electrons held in the core, so their moment and levels are left out. Its PAW file is pslibrary's, regenerated with an added f projector that was set by agreement with VASP.", "The gap in r²SCAN+rVV10 is usually too narrow, but the 4f levels that are left out, above all Pr's and Tb's, can really lie inside a wide gap, and make the real one narrower still."], "values": {"refractive_index_at_long_wavelengths": 2.09, "electronic_permittivity": 4.38, "refractive_index_at_589_nm": 2.17, "refractive_index_at_589_nm_by_polarisation": {"along a": 2.16, "along b": 2.28, "along c": 2.06}, "birefringence_at_long_wavelengths": 0.176, "birefringence_at_589_nm": 0.22, "abbe_number": 20, "onset_of_direct_absorption_at_1_per_μm_eV": 4.39, "onset_above_band_gap_eV": 0.57, "onset_of_direct_absorption_at_10_per_μm_eV": 4.47, "direct_absorption_at_589_nm_per_μm": 0, "efficiency_of_an_ideal_solar_cell_0.5_μm_thick_by_direct_absorption_percent": 0.0}, "structure": {"origin_choice": 2, "cell": {"a": 3.955, "b": 5.314, "c": 7.425}, "sites": [["Ho", "2a", 0.25, 0.25, 0.1546], ["S", "2b", 0.25, 0.75, 0.0979], ["Cl", "2b", 0.25, 0.75, 0.6097]], "relaxed_in": "r²SCAN+rVV10", "starting_structure": "a calculated one, made by putting other elements into a structure from the Materials Project or the Crystallography Open Database and relaxing it with the learned potential PET-OMat"}, "ground_state": {"method": "r²SCAN+rVV10", "program": "our DFT code", "energy_above_hull_meV_per_atom": 11, "magnetic_order_without_4f_moments": "none"}, "notes_on_the_results": {"notes": ["Every transition is moved up by 0.63 eV, which makes the least direct gap 3.83 eV, as in HSE06. That is also its band gap, to within 0.02 eV.", "The transition across r²SCAN+rVV10's least direct gap, at Γ, is forbidden or nearly so: its Kane energy 2|p|²/m is under 0.01 eV. The first transition at that point whose mean Kane energy is 1 eV or more lies 0.63 eV higher.", "Direct absorption that is under 1 per μm, but can still matter in a thick piece, begins at the least direct gap of 3.83 eV.", "Some polarisation reaches 1 per μm at 4.38 eV, and at 4.47 eV all of them do, a spread of 0.09 eV. By axis, it is first reached at 4.38 eV along a, 4.42 eV along b and 4.47 eV along c.", "Up to 11 eV, the mean ε₂, smoothed by 0.1 eV, has peaks of 5.8 at 4.8 eV, 5.0 at 7.0 eV and 6.4 at 8.7 eV.", "The remaining notes are on the crystal's structure and ground state.", "The crystal lies 11 meV per atom above another structure of this formula, one built by analogy with a form of DySCl, in space group P2_1/c."]}, "run_times": {"this_property": ["Our DFT code, HSE06 single point with band energies (6 atoms, 32 k-points, bands at 1 k-point): 13 s on 16 vCPUs (Intel Xeon).", "Our DFT code, r²SCAN+rVV10 single point with independent-particle optics (6 atoms, 108 k-points, 63 bands, k·p interpolation between the k-points): 37 s on 4 vCPUs (Intel Xeon).", "Our DFT code, r²SCAN+rVV10 single point with independent-particle optics (6 atoms, 108 k-points, 1 k-point for the optics, 23 empty bands): 19 s on 4 vCPUs (Intel Xeon).", "Together these used 7.2 vCPU-minutes."]}}